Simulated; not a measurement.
{"formula": "ZrV(PO4)3", "space_group": "R3c", "property": "electric field gradients and quadrupole couplings", "method": {"name": "r²SCAN", "program": "dft", "known_error": "In our tests on 74 crystals, 83 quadrupole couplings of various elements lay typically 10% from the measured ones, and within 25% four times in five, though small ones can be far off."}, "notes": ["The gradients are for atoms at rest. Vzz is the tensor's principal value of largest size. A coupling is the size of eQVzz/h, for the isotope's tabulated quadrupole moment Q (Stone, IAEA, INDC(NDS)-0833, 2021). A site's number counts its element's sites in the structure's order.", "The remaining notes are on the crystal's structure and ground state.", "The gap in r²SCAN is typically 20 to 30% too narrow, by our tests."], "caution": "Some of these results are doubtful; see the notes after them.", "structure": {"cell": {"a": 8.657, "c": 21.88}, "sites": [["Zr", "6a", 0, 0, -0.0036], ["V", "6a", 0, 0, 0.2205], ["P", "18b", 0.0695, 0.3764, 0.2784], ["O", "18b", 0.0079, 0.1894, 0.5547], ["O", "18b", 0.0621, 0.194, 0.2679], ["O", "18b", 0.1245, 0.4539, 0.6204], ["O", "18b", 0.1888, 0.4645, 0.3345]], "relaxed_in": "r²SCAN", "starting_structure": "a guess, made by putting other elements into a known structure and scaling its cell"}, "values": {"sites": {"Zr": {"Vzz_1e21_V_per_m2": 6.78, "asymmetry": 0.0, "isotope": "91Zr", "quadrupole_coupling_size_MHz": 28.9, "highest_NQR_line_MHz": 8.66}, "V": {"Vzz_1e21_V_per_m2": 0.152, "asymmetry": 0.0, "Vzz_axis": "along c", "isotope": "51V", "quadrupole_coupling_size_MHz": 0.191, "highest_NQR_line_MHz": 0.041}, "P": {"Vzz_1e21_V_per_m2": 2.41, "asymmetry": 0.81}, "O1": {"Vzz_1e21_V_per_m2": 8.82, "asymmetry": 0.11, "isotope": "17O", "quadrupole_coupling_size_MHz": 5.46, "highest_NQR_line_MHz": 1.63}, "O2": {"Vzz_1e21_V_per_m2": 9.71, "asymmetry": 0.13, "isotope": "17O", "quadrupole_coupling_size_MHz": 6.01, "highest_NQR_line_MHz": 1.8}, "O3": {"Vzz_1e21_V_per_m2": 8.99, "asymmetry": 0.11, "isotope": "17O", "quadrupole_coupling_size_MHz": 5.57, "highest_NQR_line_MHz": 1.67}, "O4": {"Vzz_1e21_V_per_m2": 10.7, "asymmetry": 0.18, "isotope": "17O", "quadrupole_coupling_size_MHz": 6.61, "highest_NQR_line_MHz": 1.97}}}, "ground_state": {"method": "r²SCAN", "program": "dft", "energy_above_hull_meV_per_atom": 52, "magnetic_order": "none"}, "notes_on_the_results": {"notes": ["By Löwdin's projections, V's d orbitals hold 3.06 electrons, and dxy + dx²−y² − (dxz + dyz)/2 − dz² is +0.02, with z along the axis of Vzz. These counts move charge from anions to cations, so they compare only between sites with like neighbours, and to about 0.03 electron. A positive imbalance makes Vzz more positive, but uneven p orbitals, which aren't counted, often outweigh it.", "Where the asymmetry is near 1, Vzz's sign and axis say little."]}, "run_times": {"this_property": ["r²SCAN single point with electric field gradients (34 atoms, 108 k-points): 16 s on 16 vCPUs (AMD EPYC).", "r²SCAN single point (34 atoms, 108 k-points): 27 s on 16 vCPUs (AMD EPYC).", "Together these used 11 vCPU-minutes."]}}